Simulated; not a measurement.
{"formula": "Ag2CoScF7", "space_group": "Imma", "property": "effective masses", "method": {"name": "r²SCAN+U without spin–orbit coupling or phonons, as the bare bands' conductivity masses, averaged over each edge's carriers at 300 K", "program": "The DFT code and BoltzTraP2 26.3.1"}, "notes": ["A carrier's mass is the harmonic mean over directions.", "The distance to the next band is the least at one k-point, among the states within 0.1 eV of the edge.", "The moments are held in their order, which a real crystal may have lost at 300 K. Another order, even of nearly the same energy, can halve or double a heavy mass.", "Values are capped at 50 mₑ. A heavier mass is only rough, and the interpolation's noise can make it far too light.", "These masses can depend strongly on the U, and with the same U two codes differed by a quarter in one of our tests. Real carriers in such a crystal may hop as small polarons, which are left out.", "The remaining notes are on the crystal's structure and ground state.", "In our tests on five chlorides and bromides, the gap in r²SCAN with a U was up to 1.5 eV too narrow. We have tested no fluoride, whose gap may be several eV too narrow.", "r²SCAN+U can choose the wrong magnetic order, or give one to a crystal that really has none."], "caution": "Some of these results are doubtful; see the notes after them.", "structure": {"cell": {"a": 7.486, "b": 10.544, "c": 7.804}, "sites": [["Ag", "4a", 0, 0, 0], ["Ag", "4c", 0.25, 0.25, 0.25], ["Co", "4d", 0.25, 0.25, 0.75], ["Sc", "4b", 0, 0, 0.5], ["F", "4e", 0, 0.25, 0.8369], ["F", "8h", 0, 0.0941, 0.271], ["F", "16j", 0.1982, 0.1186, 0.5646]], "relaxed_in": "r²SCAN+U (U = 2.3 eV on Co)", "starting_structure": "a calculated one from the Materials Cloud three-dimensional crystals database, as copied in the data set Massive Atomic Diversity"}, "values": {"electron_mass_mₑ": 0.62, "electron_masses_by_direction_mₑ": {"along a": 0.6, "along b": 0.62, "along c": 0.62}, "electron_density_of_states_mass_mₑ": 0.61, "effective_density_of_conduction_states_at_300_K_per_cm3": 1.2e+19, "conduction_bottom_at": "Γ", "distance_to_the_next_conduction_band_of_its_spin_eV": 1.66, "hole_mass_mₑ": 10, "hole_masses_by_direction_mₑ": {"along a": 3.4, "along b": "over 50", "along c": "over 50"}, "hole_density_of_states_mass_mₑ": 16, "effective_density_of_valence_states_at_300_K_per_cm3": 1.6e+21, "valence_top_at": "Γ", "distance_to_the_next_valence_band_of_its_spin_eV": 0.07}, "ground_state": {"method": "r²SCAN+U", "program": "dft", "energy_above_hull_meV_per_atom": 19, "magnetic_order": "antiferromagnetic"}, "notes_on_the_results": {"notes": ["Holes, whose edge lies at Γ: 3.44 mₑ along a, 250 along b and 310 along c, with a harmonic mean of 10.1. Their density-of-states mass, with all bands and valleys, is 16.0 mₑ. At the edge's own wavevector, the next band of its spin lies 0.14 eV lower. Among the states within 0.1 eV of the edge, that vertical distance falls to about 0.07 eV."], "on_the_method": {"known_error": "We have no test on magnets or on bands as narrow as its holes', whose masses depend strongly on the functional and the U, and whose real carriers often hop as small polarons."}}, "run_times": {"this_property": ["r²SCAN+U single point with band energies, 5 runs (22 atoms, 5×5×5 k-mesh, spin-polarised): from 23 s (bands at 60 k-points) to 69 s (bands at 287 k-points) on 16 vCPUs (AMD EPYC), summing to 4.0 min.", "BoltzTraP2, band interpolation and Boltzmann transport (22 atoms, 10 bands, 467 irreducible k-points): 8 s on 4 vCPUs (AMD EPYC).", "Together these used 65 vCPU-minutes."]}}